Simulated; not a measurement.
{"formula": "Ti3GeO8", "space_group": "C222", "property": "electric field gradients and quadrupole couplings", "method": {"name": "r²SCAN", "program": "dft", "known_error": "In our tests on 74 crystals, 83 quadrupole couplings of various elements lay typically 10% from the measured ones, and within 25% four times in five, though small ones can be far off."}, "notes": ["The gradients are for atoms at rest. Vzz is the tensor's principal value of largest size. A coupling is the size of eQVzz/h, for the isotope's tabulated quadrupole moment Q (Stone, IAEA, INDC(NDS)-0833, 2021). A site's number counts its element's sites in the structure's order.", "The remaining notes are on the crystal's structure and ground state.", "The gap in r²SCAN is typically 20 to 30% too narrow, by our tests."], "values": {"sites": {"Ti1": {"Vzz_1e21_V_per_m2": 0.62, "asymmetry": 0.36, "Vzz_axis": "along b (towards a neighbouring O)", "isotope": "49Ti", "quadrupole_coupling_size_MHz": 3.68, "highest_NQR_line_MHz": 0.778}, "Ti2": {"Vzz_1e21_V_per_m2": 1.24, "asymmetry": 0.25, "Vzz_axis": "at 61° to its shortest bond (to O)", "isotope": "49Ti", "quadrupole_coupling_size_MHz": 7.38, "highest_NQR_line_MHz": 1.57}, "Ge": {"Vzz_1e21_V_per_m2": -0.123, "asymmetry": 0.2, "isotope": "73Ge", "quadrupole_coupling_size_MHz": 0.583, "highest_NQR_line_MHz": 0.097}, "O1": {"Vzz_1e21_V_per_m2": 2.86, "asymmetry": 0.21, "isotope": "17O", "quadrupole_coupling_size_MHz": 1.77, "highest_NQR_line_MHz": 0.526}, "O2": {"Vzz_1e21_V_per_m2": -4.66, "asymmetry": 0.49, "isotope": "17O", "quadrupole_coupling_size_MHz": 2.89, "highest_NQR_line_MHz": 0.83}, "O3": {"Vzz_1e21_V_per_m2": 6.41, "asymmetry": 0.29, "isotope": "17O", "quadrupole_coupling_size_MHz": 3.97, "highest_NQR_line_MHz": 1.17}}}, "structure": {"cell": {"a": 5.296, "b": 9.565, "c": 5.297}, "sites": [["Ti", "2a", 0, 0, 0], ["Ti", "4k", 0.25, 0.25, 0.7498], ["Ge", "2c", 0.5, 0, 0.5], ["O", "4g", 0, 0.2047, 0], ["O", "4h", 0, 0.301, 0.5], ["O", "8l", 0.2472, 0.4593, 0.7456]], "relaxed_in": "r²SCAN", "starting_structure": "a calculated one from the Alexandria database"}, "ground_state": {"method": "r²SCAN", "program": "dft", "energy_above_hull_meV_per_atom": 30, "magnetic_order": "none"}, "run_times": {"this_property": ["r²SCAN single point with electric field gradients (12 atoms, 300 k-points): 16 s on 4 vCPUs (AMD EPYC)."]}}